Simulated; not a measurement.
{"material": "Ni(001) on C-ended WC(0001) (tungsten carbide structure)", "family": "metal films on ceramics with which they would react", "design": {"metal": "Ni(001)", "substrate": "WC(0001):C"}, "interface": "Ni(001) on C-ended WC(0001) (tungsten carbide structure)", "metal_structure": "fcc", "model": "A clean film on a clean face, at 0 K. It is strained to a common cell with at least six of its atoms to a layer, and never to a smaller one or a multiple of that, even where the two lattices match, so it usually meets the face at many different sites. The work of adhesion is the work to part them, or twice the metal's surface energy if that is less. The contact angle follows from it by the Young–Dupré equation.", "method": "r²SCAN+rVV10 with PAW at 450 eV, in the DFT code. The learned potential PET-MAD searched for the face's reconstruction and the film's placing, and DFT relaxed the lowest that it found, with the ceramic's lower half held and the film's outer layers rigid. There is no dipole correction. Each material's crystal and surface energy, and an insulator's band edges, were calculated once beforehand, and aren't among this design's timed runs.", "check_against_measurements": {"summary": "This method failed its check. On 45 pairs that would react, changes in the work of adhesion were 1.3 J/m² from those of liquid drops, mostly read at second hand, where 0.45 was allowed and predicting none gives 0.94. Under half of the large changes had the right sign. The drops' works were divided by 0.78, for temperature. A real drop lies on the products of its reaction, while this film lies on the unreacted crystal. The angle was not scored, and the height and any barrier are unchecked.", "properties": {}}, "warnings": ["The pair was screened for reactions by a potential with no spin, which can miss this metal's."], "work_of_adhesion_J_per_m2": 5.83, "work_to_part_J_per_m2": 6.58, "work_to_part_before_sides_relax_J_per_m2": 7.77, "work_to_part_by_PET_MAD_J_per_m2": 6.85, "given_back_as_sides_relax_J_per_m2": {"film": 0.16, "ceramic": 1.03}, "contact_angle_degrees": 0, "metal_surface_energy_J_per_m2": 2.91, "ceramic_surface_energy_mean_of_both_faces_J_per_m2": 5.39, "first_layer_above_highest_ceramic_atom_angstrom": 1.18, "first_layer_to_nearest_ceramic_atom": {"Ni–W": {"least_angstrom": 2.58, "mean_angstrom": 2.72, "film_atoms": 6, "film_atoms_near_the_least": 6, "near_means_within_angstrom": 0.35}, "Ni–C": {"least_angstrom": 1.84, "mean_angstrom": 1.9, "film_atoms": 6, "film_atoms_near_the_least": 6, "near_means_within_angstrom": 0.35}}, "in_the_top_angstrom_of_a_cell_of_the_bare_face": "1 C", "area_angstrom2": 36.6, "film_principal_strains": [0.027, -0.0118], "angle_as_laid_between_film_shortest_in_plane_bond_and_face_shortest_repeat_degrees": 0.0, "k_mesh": [5, 4, 1], "structure_relaxed_by_PET_MAD": {"cell_angstrom": [[-0.0, 5.035, 0.0], [-7.267, -2.517, 0.0], [0.0, 0.0, 24.456]], "elements": ["W", "W", "W", "W", "W", "C", "C", "C", "C", "C", "W", "W", "W", "W", "W", "C", "C", "C", "C", "C", "W", "W", "W", "W", "W", "C", "C", "C", "C", "C", "Ni", "Ni", "Ni", "Ni", "Ni", "Ni", "Ni", "Ni", "Ni", "Ni", "Ni", "Ni", "Ni", "Ni", "Ni", "Ni", "Ni", "Ni", "Ni", "Ni", "Ni", "Ni", "Ni", "Ni"], "positions_angstrom": [[-5.814, -0.0, 5.5], [-2.907, -0.0, 5.5], [-4.36, 2.517, 5.5], [-0.0, 5.034, 5.5], [-1.454, 2.517, 5.5], [-5.814, 1.678, 6.859], [-2.907, 1.678, 6.859], [-4.36, -0.839, 6.859], [-0.0, 1.678, 6.859], [-1.454, 4.195, 6.859], [-5.813, -0.0, 8.296], [-2.907, -0.0, 8.296], [-4.36, 2.517, 8.296], [0.0, 0.0, 8.296], [-1.453, 2.517, 8.296], [-5.811, 1.678, 9.708], [-2.908, 1.683, 9.703], [-4.36, -0.839, 9.708], [0.003, 1.684, 9.702], [-1.452, 4.198, 9.699], [-5.82, -0.009, 11.168], [-2.905, 0.003, 11.173], [-4.352, 2.508, 11.169], [0.001, 0.003, 11.173], [-1.453, 2.502, 11.131], [-5.827, 1.651, 12.448], [-2.864, 1.72, 12.61], [-4.345, -0.866, 12.45], [-0.04, 1.721, 12.611], [-1.451, 4.123, 12.375], [-1.45, 5.409, 13.685], [-3.818, 5.413, 13.745], [-6.22, 5.355, 13.765], [-1.451, 7.793, 13.694], [-3.946, 2.84, 13.768], [-6.348, 2.895, 13.745], [-0.256, 4.095, 15.498], [-2.647, 4.095, 15.499], [-5.066, 4.101, 15.534], [-0.237, 6.621, 15.532], [-2.667, 6.621, 15.533], [-5.105, 6.618, 15.533], [-1.453, 5.36, 17.223], [-3.875, 5.36, 17.223], [-6.297, 5.36, 17.223], [-1.453, 7.877, 17.223], [-3.875, 2.842, 17.223], [-6.297, 2.842, 17.223], [-0.242, 4.101, 18.956], [-2.664, 4.101, 18.956], [-5.086, 4.101, 18.956], [-0.242, 6.618, 18.956], [-2.664, 6.618, 18.956], [-5.086, 6.618, 18.956]]}, "structure_relaxed_by_DFT": {"cell_angstrom": [[-0.0, 5.035, 0.0], [-7.267, -2.517, 0.0], [0.0, 0.0, 24.456]], "elements": ["W", "W", "W", "W", "W", "C", "C", "C", "C", "C", "W", "W", "W", "W", "W", "C", "C", "C", "C", "C", "W", "W", "W", "W", "W", "C", "C", "C", "C", "C", "Ni", "Ni", "Ni", "Ni", "Ni", "Ni", "Ni", "Ni", "Ni", "Ni", "Ni", "Ni", "Ni", "Ni", "Ni", "Ni", "Ni", "Ni", "Ni", "Ni", "Ni", "Ni", "Ni", "Ni"], "positions_angstrom": [[-5.814, -0.0, 5.5], [-2.907, -0.0, 5.5], [-4.36, 2.517, 5.5], [-0.0, 5.034, 5.5], [-1.454, 2.517, 5.5], [-5.814, 1.678, 6.859], [-2.907, 1.678, 6.859], [-4.36, -0.839, 6.859], [-0.0, 1.678, 6.859], [-1.454, 4.195, 6.859], [-5.813, 0.0, 8.296], [-2.907, 0.0, 8.296], [-4.36, 2.517, 8.296], [0.0, 0.0, 8.296], [-1.453, 2.517, 8.296], [-5.81, 1.682, 9.681], [-2.907, 1.686, 9.681], [-4.362, -0.835, 9.681], [0.001, 1.686, 9.681], [-1.453, 4.2, 9.675], [-5.82, -0.002, 11.154], [-2.904, 0.013, 11.149], [-4.351, 2.516, 11.154], [-0.001, 0.013, 11.149], [-1.452, 2.506, 11.13], [-5.833, 1.653, 12.391], [-2.878, 1.696, 12.527], [-4.338, -0.865, 12.39], [-0.027, 1.697, 12.527], [-1.452, 4.145, 12.338], [-1.451, 5.458, 13.633], [-3.863, 5.436, 13.704], [-6.268, 5.384, 13.742], [-1.45, 7.834, 13.693], [-3.901, 2.866, 13.74], [-6.306, 2.92, 13.703], [-0.252, 4.143, 15.459], [-2.65, 4.143, 15.459], [-5.076, 4.143, 15.496], [-0.242, 6.658, 15.504], [-2.658, 6.657, 15.504], [-5.091, 6.66, 15.496], [-1.45, 5.403, 17.197], [-3.872, 5.403, 17.197], [-6.295, 5.403, 17.197], [-1.45, 7.92, 17.197], [-3.872, 2.885, 17.197], [-6.295, 2.885, 17.197], [-0.239, 4.144, 18.93], [-2.661, 4.144, 18.93], [-5.084, 4.144, 18.93], [-0.239, 6.661, 18.93], [-2.661, 6.661, 18.93], [-5.084, 6.661, 18.93]]}, "work_of_adhesion_is_capped": "The calculated work to part is larger than the metal's own work of cohesion, so the work of adhesion is the latter. The work to part is the interface's, and a margin of under about 0.1 J/m² doesn't settle which would break first.", "notes_on_the_results": {"warnings": ["The ceramic's top, from which the height is taken, is at its highest C, and 0.25 Å above the bare face's. Of the atoms in its outer 1 Å, 4 of 5 C have risen by 0.12 to 0.25 Å. The rest have kept their heights within 0.1 Å.", "By PET-MAD's energies of known phases, these two would react, by 0.07 eV an atom. This is their contact before any new phase has grown."]}, "run_times": ["search of a film's placings with PET-MAD (54 atoms): 72 s on 16 vCPUs (AMD EPYC).", "r²SCAN+rVV10 relaxation of a slab, 5 runs (24 to 54 atoms): 81 to 417 s each on 16 vCPUs (Intel Xeon)."]}